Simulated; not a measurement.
{"film": "amorphous Ga–Zn oxide (Ga:Zn = 1:2)", "defect": "an oxygen vacancy", "method": "Plane-wave PAW DFT in VASP 6.6.1, with the potentials In_d, Ga_d_GW, Zn, O and H, at 450 eV, in a periodic amorphous cell of about 72 metal atoms, made self-consistent at the one k-point (¼, ¼, ¼). Each run begins with a rough one in PBEsol, which in a charged cell gives a BRMIX warning, as it starts from neutral atoms. Every run is a single point at a structure that r²SCAN relaxed in our DFT code, in a cell that a learned potential had quenched. A defect's structure is a minimum from a search about one site. It needn't be the lowest there, nor its charge the stable one. The cell has one defect for about 100 O, and a uniform background cancels any charge. Its O are matched to the perfect film's by the least movement, which also names any vacant site, and a distance from the defect is from the nearest of that site and its H. The O K edge is the absorption of X-rays by one O's 1s electron, in the dipole approximation, as the mean of three polarisations. The cell is made self-consistent, without spin, with a whole 1s electron or half of one taken from that O and from the cell, in the meta-GGA r²SCAN or LAK. With that density held, the empty levels are found at four special k-points. A line's energy is its level, plus the cost in total energy of the whole hole in the same functional, plus one constant for each method, which puts crystalline ZnO's highest peak at 537.6 eV, the median of seven published spectra, which span 1.1 eV. Lines are Gaussians, 1 eV wide at half height, and there are no vibrations or excitations of a second electron. Everything is for 528 to 548 eV. The edge is where the cross-section first reaches 0.25 Mb, the mean energy is weighted by it, and a peak is a maximum that stands out by 3% of the highest. An initial-state shift is the depth of r²SCAN's 1s level with no hole, less the mean in the perfect cell. For that, the levels of the half of the atoms that lie furthest from the defect are aligned with the perfect cell's. The O is the hydroxyl's, or at a vacancy the one within 4 Å whose level the vacancy changes most, up or down. It's compared with the O at the same site of the perfect film. A film's spectrum would be the mean over all its O. The initial-state shifts aren't corrected for the charged defect's periodic images or background. In, Ga and Zn count as bonded to O within 2.65, 2.35 and 2.5 Å, and to H within 2.45, 2.2 and 2.25, and H to O within 1.3.", "film's_making": "The film is modelled by 7 cubic, periodic and stoichiometric cells of 156 atoms, with no surface and no hydrogen of their own. A learned potential cooled each from a melt, at 30 K/ps from 1,900 to 700 K, at no pressure. Most compositions were cooled more slowly, but those like this one then tend to crystallise. 1 more of this film's cells was dropped for beginning to crystallise. r²SCAN relaxed the cells to zero pressure, though a cube keeps a shear stress of about 1 GPa, and aged them: it put a vacancy (neutral, and +2) or a proton at each O, or a hydride beside each metal atom, relaxed, undid that and relaxed again, and kept any form that was over 0.04 eV lower with no O–O or metal–metal bond. A wider search can still find lower ones. A sputtered or ALD film isn't made so, and its structure may differ.", "known_errors": "At three sites in r²SCAN with a whole hole, a 3×3×3 mesh in place of the four k-points changed the cross-section by 1% on average, and moved the edge and peaks by at most 0.1 eV, though a faint peak can come or go. No larger cell was tried, and no second code has repeated a spectrum.", "lab_check": "Six measured peaks of crystalline β-Ga₂O₃, In₂O₃ and Mg(OH)₂ were compared with our nearest ones. On the scale that we had fixed beforehand, from the highest peaks of ZnO and MgO, r²SCAN's with a whole hole were 1.0 eV off on average, or 30% of the peaks' spacing, which misses our bar of 15%. That matched different peaks of MgO, so after seeing the spectra we set the scale here on ZnO alone. On it the miss is 0.5 eV (15%) with a whole hole in either functional, which is no fresh test. Half a hole does as well on the oxides, but gives no separate first peak in the hydroxide. The heights weren't checked, and we found no measured spectrum of a film like these or of a defect.", "series": "O K edges: oxygen vacancies in amorphous Ga–Zn oxide (Ga:Zn = 1:2)", "cell": {"name": "cell 3, site 113", "atoms_with_no_defect": "Ga24 Zn48 O84", "side_Å": 12.61, "film's_density_g/cm³": 5.14}, "charge": "+2", "metals_about_the_vacant_site_in_the_perfect_film": "GaZn3", "atoms_within_4_Å_of_the_defect_or_described_below,_by_their_numbers_in_this_cell,_xyz_in_Å": "the vacant site: 0.00 0.00 0.00; Zn 36: -0.98 -2.24 -0.45; O 138: 0.67 -2.13 -1.26; Zn 54: -0.85 -0.43 2.57; Zn 63: 2.27 1.39 -0.71; O 102: -1.44 1.38 1.97; O 91: 1.01 1.62 -2.16; Zn 30: 2.26 -1.78 -0.32; O 134: 1.31 2.17 1.42; O 108: -2.49 -1.32 -1.06; Ga 0: -0.63 2.35 -1.83; O 118: 3.08 -0.09 0.06; Ga 19: -0.44 2.78 1.44; O 129: -2.10 1.31 -2.28; O 82: -0.81 3.29 -0.27; O 125: -2.54 -1.01 2.13; Ga 12: -2.20 -0.57 -2.70; O 145: 0.68 -0.34 3.51; O 83: 2.11 -2.53 1.52; Zn 58: 2.10 1.13 2.82; Ga 22: -3.15 0.72 2.02; O 139: -1.36 -3.42 1.00; O 106: -0.68 -0.79 -3.74; Zn 25: 0.50 -3.55 1.68", "about_this_form": ["The film doesn't go back once this defect is undone, so its changes include a lasting rearrangement."], "O": "atom 145", "is": "the most changed O within 4 Å", "neighbours_(and_how_many_O_each_metal_has)": "Zn at 1.80 Å (3 O), Ga at 1.89 Å (4 O), Zn at 1.99 Å (5 O), Zn at 2.16 Å (4 O)", "from_the_defect_Å": 3.59, "in_the_perfect_film": "Ga at 1.83 Å (4 O), Zn at 1.84 Å (4 O), Zn at 1.94 Å (5 O)", "moved_from_there_Å": 0.35, "initial-state_shift_in_r²SCAN_eV": -0.01, "of_which_the_change_from_the_perfect_film_eV": 0.55, "absorption_in_the_perfect_film": {"cross-section_in_Mb_at_every_0.5_eV_from_528_eV": {"r²SCAN, whole hole": "0.00 0.00 0.00 0.00 0.00 0.02 0.06 0.14 0.26 0.40 0.55 0.69 0.75 0.77 0.81 0.88 0.89 0.91 1.03 0.98 0.78 0.65 0.52 0.44 0.42 0.47 0.53 0.56 0.57 0.58 0.51 0.44 0.42 0.41 0.35 0.31 0.29 0.32 0.37 0.39 0.40", "r²SCAN, half a hole": "0.00 0.00 0.00 0.00 0.01 0.04 0.09 0.16 0.26 0.37 0.48 0.59 0.67 0.70 0.79 0.86 0.85 0.97 1.18 1.17 1.04 0.88 0.71 0.59 0.57 0.63 0.67 0.69 0.72 0.69 0.61 0.58 0.56 0.47 0.41 0.36 0.36 0.40 0.43 0.44 0.43", "LAK, whole hole": "0.00 0.00 0.00 0.00 0.00 0.02 0.07 0.15 0.27 0.41 0.57 0.69 0.74 0.76 0.82 0.87 0.84 0.88 1.00 0.93 0.74 0.61 0.49 0.42 0.42 0.47 0.52 0.56 0.58 0.56 0.48 0.41 0.39 0.38 0.34 0.30 0.29 0.32 0.35 0.38 0.38"}, "peaks_in_eV_(and_Mb)": {"r²SCAN, whole hole": "537.1 (1.04), 542.3 (0.58)", "r²SCAN, half a hole": "537.2 (1.21), 542.0 (0.72)", "LAK, whole hole": "535.5 (0.87), 537.1 (1.00), 542.1 (0.58)"}, "edge_eV": {"r²SCAN, whole hole": 531.98, "r²SCAN, half a hole": 531.95, "LAK, whole hole": 531.92}, "mean_energy_eV": {"r²SCAN, whole hole": 538.81, "r²SCAN, half a hole": 539.16, "LAK, whole hole": 538.74}}, "absorption_with_the_defect": {"cross-section_in_Mb_at_every_0.5_eV_from_528_eV": {"r²SCAN, whole hole": "0.00 0.00 0.00 0.00 0.00 0.00 0.02 0.09 0.22 0.36 0.49 0.62 0.72 0.77 0.78 0.79 0.83 0.86 0.89 0.99 0.96 0.87 0.85 0.75 0.61 0.54 0.49 0.51 0.53 0.50 0.51 0.47 0.39 0.33 0.33 0.35 0.34 0.33 0.35 0.35 0.34", "r²SCAN, half a hole": "0.00 0.00 0.00 0.00 0.00 0.01 0.03 0.10 0.22 0.35 0.46 0.57 0.68 0.72 0.73 0.76 0.80 0.85 0.98 1.08 1.04 1.04 1.08 1.00 0.89 0.74 0.67 0.68 0.63 0.61 0.63 0.60 0.50 0.44 0.44 0.40 0.38 0.41 0.43 0.41 0.39", "LAK, whole hole": "0.00 0.00 0.00 0.00 0.00 0.01 0.05 0.16 0.29 0.38 0.50 0.60 0.66 0.71 0.75 0.78 0.82 0.82 0.85 0.93 0.88 0.82 0.81 0.71 0.58 0.52 0.48 0.50 0.52 0.49 0.50 0.46 0.38 0.32 0.32 0.33 0.31 0.32 0.34 0.34 0.32"}, "peaks_in_eV_(and_Mb)": {"r²SCAN, whole hole": "537.6 (1.00), 541.9 (0.53)", "r²SCAN, half a hole": "537.5 (1.08), 538.9 (1.08), 546.9 (0.43)", "LAK, whole hole": "537.6 (0.94), 541.8 (0.52)"}, "edge_eV": {"r²SCAN, whole hole": 532.1, "r²SCAN, half a hole": 532.12, "LAK, whole hole": 531.83}, "mean_energy_eV": {"r²SCAN, whole hole": 538.93, "r²SCAN, half a hole": 539.32, "LAK, whole hole": 538.85}}, "change_from_the_perfect_film_eV": {"edge": {"r²SCAN, whole hole": 0.13, "r²SCAN, half a hole": 0.17, "LAK, whole hole": -0.09}, "mean energy": {"r²SCAN, whole hole": 0.11, "r²SCAN, half a hole": 0.15, "LAK, whole hole": 0.1}}, "run_times": ["r²SCAN ground state, with core levels and field gradients, in VASP, 2 runs (155 to 156 atoms): 377 to 485 s each on 16 vCPUs (AMD EPYC, Intel Xeon).", "r²SCAN single point with a core hole, and its absorption at that density, in VASP, 2 runs (155 to 156 atoms): 1,719 to 1,735 s each on 16 vCPUs (AMD EPYC, Intel Xeon).", "r²SCAN single point with half a core hole, and its absorption at that density, in VASP, 2 runs (155 to 156 atoms): 1,674 to 2,445 s each on 16 vCPUs (AMD EPYC).", "LAK single point with a core hole, and its absorption at that density, in VASP, 2 runs (155 to 156 atoms): 1,206 to 1,999 s each on 16 vCPUs (Intel Xeon).", "LAK ground state, with core levels and field gradients, in VASP, 2 runs (155 to 156 atoms): 590 to 611 s each on 16 vCPUs (Intel Xeon)."]}